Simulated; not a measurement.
{"material": "amorphous Zn₇₀Mg₃₀ oxide", "family": "amorphous oxide semiconductors", "design": {"base": "Zn", "second": "Mg", "second_percent": 30, "third": null, "third_percent": 0, "fourth": null, "fourth_percent": 0}, "nominal_atomic_percent": {"Mg": 15.0, "O": 50.0, "Zn": 35.0}, "method": "One cell of this glass, which learned potentials quenched from the melt and DFT then relaxed. One cell's values scatter about the glass's. Springs kept the hot anions from pairing. So fast a quench leaves more disorder than a real glass has, and the composition may really crystallise or unmix. VASP then calculated the cells in r²SCAN+rVV10 at one k-point, without spin. A cell counts as relaxed if no force is over 0.15 eV/Å. A learned potential proposes how the ions follow a strain or a field, and directions in which it slides are pinned. That can leave one cell's modulus a fifth too high. The moduli are Voigt's averages, an upper bound. Neighbours are counted within 1.32 times the cation's usual distance to its three nearest anions, and their means are over the cations. The mean bond length averages each kind of bond's median. The formation energy is from the elements' crystals and molecules, whose runs had their own cutoff and k-meshes, with no correction. The electrons' responses are plain r²SCAN's. ε∞ is from our DFT code, by perturbation theory on a 3×3×3 mesh, with the cells as VASP had relaxed them. The ions' part of κ is VASP's, with Born charges from a finite field at one k-point. The spectrum is VASP's, of independent electrons on a 3×3×3 mesh, with the empty bands raised by HSE06's shift. Tauc's line is fitted where α is 30,000 to 200,000 per cm, and no gap is given where it ends well below the cells' lowest transitions. The index is at 633 nm, from our DFT code's ε∞, with that spectrum's dispersion.", "check_against_measurements": {"summary": "Against measurements on dense films and bulk glasses of oxides and oxynitrides, this method's mean error, and its root-mean-square error in a change, were: density 1% low and 5% (45 cases); Young's modulus 18% low and 21% (29 cases); index 1% high and 3% (34 cases); dielectric constant κ 3% low and 37% (76 cases); Tauc gap 13% low and 23% (31 cases, and 1 with no value). Over amorphous materials of all sorts, they were 1% high and 2% for 50 bond lengths, and 1% high and 13% for 53 coordination numbers. No formation energy or thermal conductivity was compared. Those cases had ε∞ from VASP's finite field at one k-point, so the index and κ with our DFT code's ε∞ haven't been compared with measurements.", "properties": {"density": {"bar": "met", "least_change_taken_as_resolved": "12%"}, "Young's modulus": {"bar": "missed, with an error in a change of 21% (23% among films), against a bar of 11% and 64% for predicting no change", "least_change_taken_as_resolved": "26%"}, "refractive index": {"bar": "missed, with an error in a change of 4.1% among films, against a bar of 3.5% and 19% for predicting no change", "least_change_taken_as_resolved": "7%"}, "dielectric constant κ": {"bar": "missed, with an error in a change of 37% (45% among films), against a bar of 15% and 90% for predicting no change", "least_change_taken_as_resolved": "57%"}, "mean bond length": {"bar": "missed, with an error in a change of 2.7% among films, against a bar of 2% and 22% for predicting no change", "least_change_taken_as_resolved": "4%"}, "mean coordination number": {"bar": "missed, with an error in a change of 13% (15% among films), against a bar of 10% and 69% for predicting no change", "least_change_taken_as_resolved": "17%"}}}, "atoms_in_the_cell": {"Mg": 15, "O": 50, "Zn": 35}, "density_g_per_cm3": 4.705, "youngs_modulus_gpa": 94.425, "mean_coordination": 4.06, "mean_bond_length_angstrom": 1.973, "formation_energy_ev_per_atom": -1.89, "static_dielectric_constant": 10.909, "refractive_index": 1.992, "bulk_modulus_gpa": 93.56, "shear_modulus_gpa": 35.45, "electronic_dielectric_constant": 3.775, "hse06_gap_between_levels_at_gamma_ev": 2.709, "failures": [], "structure_from_the_learned_potential": {"cubic_cell_side_angstrom": 10.725, "positions_angstrom": {"Mg": [[6.496, 3.208, 2.708], [0.59, 2.098, 9.564], [8.697, 6.55, 6.929], [0.563, 5.157, 5.675], [4.07, 9.352, 5.484], [10.4, 8.302, 1.815], [3.848, 5.39, 6.866], [7.358, 6.457, 2.404], [2.469, 5.02, 9.678], [3.303, 10.535, 10.332], [8.761, 6.975, 10.324], [6.085, 8.637, 8.104], [7.035, 4.605, 5.26], [1.38, 6.154, 2.88], [7.578, 9.972, 6.235]], "O": [[7.421, 5.082, 7.12], [8.541, 5.506, 0.853], [4.746, 7.61, 4.762], [9.743, 0.981, 9.931], [9.563, 8.699, 0.055], [5.568, 9.932, 6.529], [6.237, 4.129, 9.377], [5.022, 4.54, 5.391], [0.653, 4.03, 9.93], [7.1, 2.516, 0.98], [7.807, 10.441, 4.253], [2.475, 8.975, 6.602], [1.839, 9.192, 0.672], [0.597, 6.431, 1.117], [0.121, 9.534, 8.413], [6.914, 7.512, 9.702], [7.578, 8.102, 6.756], [0.921, 7.934, 3.585], [2.381, 5.864, 5.588], [10.67, 5.128, 3.812], [1.076, 1.482, 7.723], [10.336, 3.946, 6.819], [10.66, 1.933, 4.543], [3.312, 4.049, 8.148], [4.424, 9.152, 9.415], [7.29, 10.32, 8.595], [7.871, 3.219, 4.129], [3.5, 9.714, 3.579], [1.686, 1.074, 0.042], [3.215, 1.598, 5.78], [7.657, 10.61, 1.14], [3.318, 6.326, 2.668], [2.369, 1.778, 2.791], [9.173, 0.492, 6.408], [4.155, 1.348, 8.907], [9.547, 6.4, 8.682], [3.813, 6.534, 10.589], [8.77, 7.871, 2.735], [10.449, 6.962, 6.078], [1.821, 6.812, 8.84], [6.047, 4.962, 2.022], [5.477, 1.859, 3.688], [10.106, 2.828, 1.676], [3.518, 3.85, 0.287], [4.888, 6.889, 7.607], [6.046, 8.077, 1.869], [4.304, 0.672, 1.058], [7.647, 6.217, 4.444], [10.723, 10.38, 2.598], [6.362, 2.038, 6.57]], "Zn": [[3.986, 5.792, 4.354], [1.813, 1.867, 4.598], [10.404, 4.741, 8.502], [4.557, 3.165, 9.506], [7.108, 4.363, 0.36], [7.914, 9.558, 10.261], [6.285, 5.965, 8.578], [10.367, 4.702, 0.836], [7.183, 1.49, 4.761], [0.218, 7.645, 8.152], [9.71, 0.198, 4.187], [1.802, 9.508, 2.709], [2.873, 2.238, 7.589], [6.933, 3.358, 7.753], [6.089, 0.881, 0.87], [8.801, 1.596, 0.773], [3.352, 7.909, 8.333], [4.754, 2.634, 5.365], [4.092, 0.722, 3.037], [0.288, 10.025, 10.376], [4.309, 5.326, 1.308], [4.414, 8.068, 2.876], [6.447, 7.409, 5.428], [5.242, 7.893, 0.039], [10.255, 2.093, 6.504], [9.732, 3.444, 3.547], [1.446, 10.393, 7.303], [9.568, 6.868, 4.198], [2.026, 7.359, 0.126], [9.236, 0.05, 8.291], [7.516, 9.342, 2.619], [5.561, 0.599, 7.843], [0.661, 1.333, 1.843], [2.999, 2.229, 1.004], [1.516, 7.709, 5.442]]}}, "structure_relaxed_by_dft": {"cubic_cell_side_angstrom": 10.681, "positions_angstrom": {"Mg": [[6.445, 3.197, 2.697], [0.577, 2.095, 9.521], [8.672, 6.522, 6.884], [0.572, 5.117, 5.65], [4.05, 9.312, 5.46], [10.359, 8.275, 1.806], [3.852, 5.376, 6.825], [7.328, 6.442, 2.414], [2.467, 4.994, 9.627], [3.271, 10.483, 10.295], [8.739, 6.958, 10.298], [6.061, 8.602, 8.069], [7.02, 4.583, 5.237], [1.375, 6.12, 2.86], [7.539, 9.932, 6.213]], "O": [[7.408, 5.055, 7.092], [8.514, 5.499, 0.874], [4.714, 7.568, 4.743], [9.674, 1.018, 9.86], [9.53, 8.682, 0.054], [5.542, 9.886, 6.5], [6.243, 4.107, 9.338], [5.02, 4.51, 5.37], [0.669, 4.012, 9.891], [7.042, 2.516, 0.97], [7.757, 10.381, 4.241], [2.467, 8.933, 6.581], [1.845, 9.153, 0.675], [0.59, 6.416, 1.105], [0.134, 9.499, 8.385], [6.895, 7.507, 9.674], [7.562, 8.074, 6.745], [0.908, 7.893, 3.57], [2.387, 5.815, 5.551], [10.64, 5.1, 3.789], [1.061, 1.486, 7.685], [10.275, 3.931, 6.796], [10.608, 1.926, 4.517], [3.329, 4.038, 8.105], [4.404, 9.131, 9.363], [7.25, 10.287, 8.551], [7.829, 3.199, 4.107], [3.473, 9.675, 3.577], [1.65, 1.054, 0.046], [3.198, 1.561, 5.768], [7.611, 10.574, 1.128], [3.297, 6.298, 2.637], [2.356, 1.836, 2.787], [9.177, 0.433, 6.354], [4.123, 1.341, 8.895], [9.49, 6.384, 8.65], [3.805, 6.509, 10.51], [8.732, 7.845, 2.717], [10.427, 6.926, 6.059], [1.814, 6.762, 8.788], [6.024, 4.96, 2.041], [5.442, 1.854, 3.676], [10.048, 2.82, 1.655], [3.502, 3.841, 0.282], [4.899, 6.872, 7.56], [6.01, 8.05, 1.857], [4.263, 0.647, 1.061], [7.637, 6.2, 4.449], [10.673, 10.334, 2.6], [6.36, 2.001, 6.56]], "Zn": [[3.989, 5.739, 4.304], [1.797, 1.866, 4.595], [10.344, 4.73, 8.484], [4.565, 3.154, 9.474], [7.096, 4.361, 0.364], [7.851, 9.5, 10.22], [6.287, 5.94, 8.545], [10.335, 4.681, 0.84], [7.142, 1.467, 4.726], [0.221, 7.613, 8.1], [9.676, 0.162, 4.209], [1.788, 9.475, 2.704], [2.851, 2.242, 7.565], [6.957, 3.327, 7.722], [6.044, 0.885, 0.832], [8.742, 1.588, 0.767], [3.341, 7.866, 8.295], [4.74, 2.603, 5.373], [4.059, 0.725, 3.033], [0.285, 10.009, 10.342], [4.311, 5.319, 1.282], [4.381, 8.034, 2.86], [6.407, 7.368, 5.436], [5.216, 7.878, 0.039], [10.182, 2.083, 6.471], [9.678, 3.437, 3.523], [1.438, 10.358, 7.261], [9.549, 6.866, 4.179], [2.02, 7.328, 0.113], [9.194, 0.031, 8.257], [7.472, 9.311, 2.608], [5.52, 0.582, 7.835], [0.647, 1.341, 1.861], [2.984, 2.218, 0.986], [1.535, 7.665, 5.415]]}}, "run_times": ["r²SCAN response to a field in our DFT code, 4 runs (100 atoms): 24 to 27 s each on one H100."]}